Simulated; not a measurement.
{"formula": "LiSrY2(BO3)3", "space_group": "P321", "property": "relaxed structure and formation energy", "method": {"name": "r²SCAN", "program": "dft", "known_error": "On oxides and halides in our tests, it missed measured formation enthalpies by 0.07 eV per atom and volumes by 1% on average. Its competing phases and elements may have used any of our builds. Put on one zero, their energies agreed within 0.13 meV per atom in nine of ten, but about one magnetic run in fifty ended in another state."}, "notes": ["A learned potential took the relaxation's first steps, and DFT finished it. No distortion of lower symmetry was looked for, except any that an order of spins or orbitals brings, so the crystal may be unstable against one.", "The hull is built from a list of measured and predicted phases of these elements, in the same method. Most of those were relaxed by a learned potential and then loosely by DFT, which in a few left the potential's cell as it was.", "In our tests the cohesive energies of 22 transition metals missed by 0.4 eV per atom on average, and a compound carries its elements' errors in proportion.", "A label such as B1 counts that element's sites, in the structure's order.", "Our list of phases has no other structure of this formula, so none was compared.", "The relaxed crystal is itself among the listed phases, one from the Materials Project.", "The gap in r²SCAN is typically 20 to 30% too narrow, by our tests."], "values": {"formation_energy_eV_per_atom": -3.186, "energy_above_hull_meV_per_atom": 0, "cohesive_energy_eV_per_atom": 6.67, "band_gap_eV": 4.55, "gap_is_direct": false, "least_direct_gap_eV": 4.71, "density_g_per_cm3": 3.79, "volume_Å3_per_atom": 12.28, "magnetic_order": "none", "dimensions_of_bonding": 3, "is_polar": false, "nearest_neighbours_Å": {"B–O": 1.36, "Li–O": 1.92, "Y–O": 2.25, "Sr–O": 2.62}, "neighbours": {"Li": "6 O (2 at 1.92, 2 at 2.11 and 2 at 2.22 Å) [LiO₆ octahedron, uneven bonds, angles 76 to 100°]", "Sr": "10 O at 2.62 to 2.79 Å", "Y": "8 O at 2.25 to 2.43 Å", "B1, B2 and B3": "3 O at 1.36 to 1.39 Å", "O1": "1 B at 1.36 Å and 2 Y at 2.27 Å", "O2 and O3": "1 B at 1.39 Å, 1 Li at 2.11 to 2.22 Å, 2 Y at 2.39 to 2.43 Å and 1 Sr at 2.62 to 2.72 Å", "O4": "1 B at 1.37 Å, 1 Li at 1.92 Å, 2 Y at 2.41 Å and 1 Sr at 2.69 Å", "O5": "1 B at 1.36 Å, 1 Y at 2.25 Å and 2 Sr at 2.70 and 2.79 Å"}, "shortest_distances_of_other_pairs_Å": {"Li–Y": 3.01, "Sr–B": 3.04, "Li–Sr": 3.19, "Y–Y": 3.52, "Sr–Y": 3.7}, "lowest_mixture_of_other_formulas": [{"formula": "YBO3", "space_group": "Cmcm", "share_of_atoms": 0.625, "formation_energy_eV_per_atom": -3.377, "structure_is_from": "the Materials Project"}, {"formula": "LiSrBO3", "space_group": "P2_1/c", "share_of_atoms": 0.375, "formation_energy_eV_per_atom": -2.854, "structure_is_from": "the Materials Project"}], "energy_above_that_mixture_meV_per_atom": -5}, "structure": {"cell": {"a": 10.323, "c": 6.387}, "sites": [["Li", "3e", 0.4937, 0, 0], ["Sr", "3f", 0.4922, 0, 0.5], ["Y", "6g", 0.1709, 0.815, 0.8626], ["B", "1a", 0, 0, 0], ["B", "2d", "1/3", "2/3", 0.8359], ["B", "6g", 0.1855, 0.8064, 0.3038], ["O", "3e", 0.8682, 0, 0], ["O", "6g", 0.0707, 0.3592, 0.1883], ["O", "6g", 0.0768, 0.6847, 0.1928], ["O", "6g", 0.1803, 0.5866, 0.8379], ["O", "6g", 0.1994, 0.3951, 0.515]], "relaxed_in": "r²SCAN", "before_relaxation": {"source": "a calculated one from the Materials Project", "space_group": "P321", "cell": {"a": 10.433, "c": 6.442}, "sites": [["Li", "3e", 0.4971, 0, 0], ["Sr", "3f", 0.4966, 0, 0.5], ["Y", "6g", 0.1722, 0.8168, 0.8627], ["B", "1a", 0, 0, 0], ["B", "2d", "1/3", "2/3", 0.8353], ["B", "6g", 0.1875, 0.8086, 0.3047], ["O", "3e", 0.8682, 0, 0], ["O", "6g", 0.0712, 0.3619, 0.1865], ["O", "6g", 0.0772, 0.6871, 0.1963], ["O", "6g", 0.1808, 0.5913, 0.8371], ["O", "6g", 0.1949, 0.3937, 0.5156]]}}, "notes_on_the_results": {"notes": ["Through its 6 O, Li shares faces with 2 Sr and 4 Y, and corners with 6 B. Through its 10 O, Sr shares faces with 2 Li and 4 Y, edges with 4 B, and corners with 4 Sr, 4 Y and 2 B. Through its 8 O, Y shares faces with 2 Li, 2 Sr and 1 Y, edges with 1 Y and 2 B, and corners with 2 Sr, 2 Y and 4 B. Through its 3 O, B1 shares corners with 6 Y. Through its 3 O, B2 shares edges with 3 Y, and corners with 3 Li and 3 Sr. Through its 3 O, B3 shares edges with 2 Sr and 1 Y, and corners with 2 Li and 3 Y.", "The formation energy is relative to bcc Li, fcc Sr (ferromagnetic in r²SCAN, unlike the real metal; the moments lower that metal by about 8 meV per Sr atom), hcp Y (ferromagnetic in r²SCAN, unlike the real metal; the moments lower that metal by about 40 meV per Y atom), α-rhombohedral B and O₂ molecules.", "No moments survive from a start with parallel spins.", "The band gap is indirect, from H to Γ. The least direct gap lies at a point near k = (0, 0, 0.1). Here k is in the reciprocal axes of the conventional cell."]}, "run_times": {"relaxation_and_ground_state": ["The learned potential PET-MAD, first guess at the structure, which DFT may not use (48 atoms): 19 s on 4 vCPUs (AMD EPYC).", "r²SCAN single point, 2 runs (48 atoms): 14 s (72 k-points) and 15 s (36 k-points, spin-polarised) on 16 vCPUs (AMD EPYC).", "r²SCAN relaxation (48 atoms, 36 k-points, 5 steps): 42 s on 16 vCPUs (Intel Xeon).", "r²SCAN single point with band energies, 2 runs (48 atoms, 36 k-points): 24 s (bands at 41 k-points) and 27 s (bands at 39 k-points) on 16 vCPUs (AMD EPYC).", "Together these used 34 vCPU-minutes."]}}